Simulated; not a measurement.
{"formula": "Dy2SnS5", "space_group": "Pbam", "property": "electronic permittivity and Born charges", "method": {"name": "HSE06 perturbation theory, with the ions held, on the structure from r²SCAN", "program": "our DFT code", "known_error": "In our tests of HSE06 on 19 crystals without moments, the electronic permittivity was typically 2% from the measured one, and at worst 35% too low, but no tested crystal had 4f in the core."}, "notes": ["The structure's stability wasn't tested in HSE06.", "The values leave out spin–orbit coupling.", "The remaining notes are on the crystal's structure and ground state.", "Dy is calculated as trivalent, with its 4f electrons held in the core, so their moment and levels are left out. Its PAW file is pslibrary's, regenerated with an added f projector that was set by agreement with VASP.", "The ground state's values with spin–orbit coupling are our DFT code's without it, plus the changes that VASP finds in r²SCAN, since our DFT code can't add it with our PAW files that hold 4f electrons in the core."], "caution": "Some of these results are doubtful; see the notes after them.", "structure": {"cell": {"a": 7.737, "b": 11.321, "c": 3.794}, "sites": [["Dy", "4g", 0.0257, 0.3267, 0], ["Sn", "2b", 0, 0, 0.5], ["S", "2d", 0, 0.5, 0.5], ["S", "4g", 0.1681, 0.0978, 0], ["S", "4h", 0.1778, 0.806, 0.5]], "relaxed_in": "r²SCAN", "starting_structure": "a calculated one from the Materials Project"}, "values": {"electronic_permittivity": null, "refractive_index": null, "principal_refractive_indices": null, "birefringence": null, "reflectance_below_the_gap": null, "electronic_polarisability_Å3_per_formula_unit": null, "electronic_permittivity_tensor": null, "born_charges_e": null}, "ground_state": {"method": "r²SCAN", "program": "our DFT code", "energy_above_hull_meV_per_atom": 17, "magnetic_order_without_4f_moments": "none"}, "notes_on_the_results": {"notes": ["The numbers that follow are only as calculated, and are too unsure to count as results. The response to a field didn't converge with the k-points of our usual mesh, and no finer one was run.", "Electronic permittivity ε∞, with the ions held: 7.52 along a, 8.29 along b and 7.79 along c, with a mean of 7.87. Well below the gap and above the vibrations, the mean gives a refractive index of 2.805, and the birefringence is 0.139.", "Born charges in e, as means over directions: Dy +3.98, Sn +4.70 (principal values +3.73, +5.18 and +5.21), S1 −2.79 (principal values −3.63, −3.12 and −1.62), S2 −2.33 (principal values −2.58, −2.41 and −2.00), S3 −2.61.", "Where the gap without exact exchange is narrow or closed, as it is here, HSE06's electronic permittivity can be far off.", "The remaining notes are on the crystal's structure and ground state.", "At its size, the gap in r²SCAN is typically 20 to 40% too narrow, by our tests, and can be under half the real one."]}, "run_times": {"this_property": ["Our DFT code, HSE06 single point (16 atoms, 24 k-points): 98 s on 16 vCPUs (AMD EPYC).", "Our DFT code, HSE06 DFPT permittivity and Born charges with their ground state (16 atoms, 24 k-points): 17 min on 32 vCPUs (AMD EPYC).", "Together these used 9.6 vCPU-hours."]}}